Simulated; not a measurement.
{"formula": "La3Ni2B2N3", "space_group": "I4/mmm", "property": "shifts of the vibrations at Γ with pressure", "method": {"name": "harmonic modes at Γ, from force constants by perturbation theory in r²SCAN, in cells with 2% less and more volume, with the shape and atoms relaxed", "program": "The DFT code, with our own scripts for the modes and their slopes", "known_error": "In our only test on a metal, Sb, the slope was nearly twice the measured one, while in 14 insulators without moments, half of 62 measured slopes, all under 10 cm⁻¹ per GPa, were met within 0.4."}, "notes": ["A Grüneisen parameter is −d ln ν/d ln V, and a slope is that times the frequency over the bulk modulus, both at zero pressure and 0 K.", "In our tests, two codes' Grüneisen parameters differed by up to 0.15 for lines above 170 cm⁻¹, and mostly by up to 0.4 for those from 90 to 150, and none under 90 was compared. For a line near 90 cm⁻¹ that pressure softens fast, they were −5.9 and −4.4.", "In our tests on 20 non-magnetic metals in r²SCAN, 1.5 times the k-points along each axis changed the highest line's Grüneisen parameter by 3% or less in 18, and by 10 and 14% in the other two.", "The k-points can move a metal's low modes far: in our tests a denser mesh raised one by half in one metal, and made a large imaginary one real in another."], "caution": "Some of these results are doubtful; see the notes after them.", "structure": {"cell": {"a": 3.761, "c": 19.882}, "sites": [["La", "2a", 0, 0, 0], ["La", "4e", 0, 0, 0.3691], ["Ni", "4d", 0, 0.5, 0.25], ["B", "4e", 0, 0, 0.2006], ["N", "2b", 0, 0, 0.5], ["N", "4e", 0, 0, 0.1279]], "relaxed_in": "r²SCAN", "starting_structure": "a measured one from the Crystallography Open Database"}, "values": {"highest_mode_slope_cm-1_per_GPa": 3.4, "highest_mode_gruneisen_parameter": 0.51, "least_gruneisen_parameter_of_modes_from_50_cm-1": 0.49, "modes": [{"frequency_cm-1": 95, "symmetry": "Eu", "allowed_in": "infrared", "gruneisen_parameter": 0.6, "slope_cm-1_per_GPa": 0.4, "kinetic_energy_and_motion": "La 72%, Ni 24%"}, {"frequency_cm-1": 100, "symmetry": "Eg", "allowed_in": "Raman", "gruneisen_parameter": 0.7, "slope_cm-1_per_GPa": 0.5, "kinetic_energy_and_motion": "La 94%"}, {"frequency_cm-1": 131, "symmetry": "A1g", "allowed_in": "Raman", "gruneisen_parameter": 1.9, "slope_cm-1_per_GPa": 1.7, "kinetic_energy_and_motion": "La 99%"}, {"frequency_cm-1": 143, "symmetry": "Eu", "allowed_in": "infrared", "gruneisen_parameter": 2.1, "slope_cm-1_per_GPa": 2.0, "kinetic_energy_and_motion": "La 48%, Ni 46%"}, {"frequency_cm-1": 153, "symmetry": "A2u", "allowed_in": "infrared", "gruneisen_parameter": 2.5, "slope_cm-1_per_GPa": 2.5, "kinetic_energy_and_motion": "La 91%"}, {"frequency_cm-1": 176, "symmetry": "A2u", "allowed_in": "infrared", "gruneisen_parameter": 2.34, "slope_cm-1_per_GPa": 2.7, "kinetic_energy_and_motion": "Ni 52%, La 33%"}, {"frequency_cm-1": 193, "symmetry": "B1g", "allowed_in": "Raman", "gruneisen_parameter": 1.36, "slope_cm-1_per_GPa": 1.7, "kinetic_energy_and_motion": "Ni 100%"}, {"frequency_cm-1": 205, "symmetry": "Eg", "allowed_in": "Raman", "gruneisen_parameter": 2.19, "slope_cm-1_per_GPa": 3.0, "kinetic_energy_and_motion": "Ni 90%"}, {"frequency_cm-1": 221, "symmetry": "Eu", "allowed_in": "infrared", "gruneisen_parameter": 2.55, "slope_cm-1_per_GPa": 3.7, "kinetic_energy_and_motion": "N 92%"}, {"frequency_cm-1": 296, "symmetry": "A2u", "allowed_in": "infrared", "gruneisen_parameter": 1.53, "slope_cm-1_per_GPa": 3.0, "kinetic_energy_and_motion": "N 84%"}, {"frequency_cm-1": 322, "symmetry": "Eg", "allowed_in": "Raman", "gruneisen_parameter": 1.95, "slope_cm-1_per_GPa": 4.1, "kinetic_energy_and_motion": "N 81%; shifts BN groups"}, {"frequency_cm-1": 325, "symmetry": "Eu", "allowed_in": "infrared", "gruneisen_parameter": 1.69, "slope_cm-1_per_GPa": 3.6, "kinetic_energy_and_motion": "N 92%; shifts BN groups"}, {"frequency_cm-1": 381, "symmetry": "A1g", "allowed_in": "Raman", "gruneisen_parameter": 1.49, "slope_cm-1_per_GPa": 3.7, "kinetic_energy_and_motion": "N 51%, B 48%; shifts BN groups"}, {"frequency_cm-1": 397, "symmetry": "A2u", "allowed_in": "infrared", "gruneisen_parameter": 1.25, "slope_cm-1_per_GPa": 3.3, "kinetic_energy_and_motion": "N 52%, B 35%; shifts BN groups"}, {"frequency_cm-1": 412, "symmetry": "Eu", "allowed_in": "infrared", "gruneisen_parameter": 2.44, "slope_cm-1_per_GPa": 6.6, "kinetic_energy_and_motion": "B 90%; turns BN groups"}, {"frequency_cm-1": 498, "symmetry": "Eg", "allowed_in": "Raman", "gruneisen_parameter": 1.49, "slope_cm-1_per_GPa": 4.9, "kinetic_energy_and_motion": "B 92%; turns BN groups"}, {"frequency_cm-1": 1000, "symmetry": "A2u", "allowed_in": "infrared", "gruneisen_parameter": 0.49, "slope_cm-1_per_GPa": 3.2, "kinetic_energy_and_motion": "B 56%, N 44%; stretches B–N"}, {"frequency_cm-1": 1000, "symmetry": "A1g", "allowed_in": "Raman", "gruneisen_parameter": 0.51, "slope_cm-1_per_GPa": 3.4, "kinetic_energy_and_motion": "B 52%, N 48%; stretches B–N"}], "bulk_modulus_GPa": 152, "percent_change_of_axes_for_1_percent_of_volume": {"a": 0.35, "c": 0.3}}, "ground_state": {"method": "r²SCAN", "program": "dft", "energy_above_hull_meV_per_atom": 14, "magnetic_order": "none"}, "notes_on_the_results": {"notes": ["If it's really a metal, free electrons largely hide the infrared lines.", "A separate calculation of its harmonic spectrum, by frozen waves, found no imaginary mode at its own wavevectors."]}, "run_times": {"this_property": ["r²SCAN relaxation in a fixed cell, 7 runs (10 atoms, 675 k-points): from 11 s (5 steps) to 16 s (4 steps) on 16 vCPUs (AMD EPYC), summing to 92 s.", "r²SCAN DFPT Γ-point phonons with their ground state, 3 runs (10 atoms, 675 k-points): 24 to 27 min each on 16 vCPUs (AMD EPYC), summing to 77 min.", "Together these used 21 vCPU-hours."]}}